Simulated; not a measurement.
{"formula": "C12H14N2O", "space_group": "P-1", "property": "effective masses", "method": {"name": "r²SCAN+rVV10 without spin–orbit coupling or phonons, as the bare bands' conductivity masses, averaged over each edge's carriers at 300 K", "program": "The DFT code and BoltzTraP2 26.3.1"}, "notes": ["A carrier's mass is the harmonic mean over directions.", "The distance to the next band is the least at one k-point, among the states within 0.1 eV of the edge.", "A density-of-states mass gives the effective density of states at 300 K, and can lie under the conductivity mass where a band isn't parabolic.", "Values are capped at 50 mₑ. A heavier mass is only rough, and the interpolation's noise can make it far too light.", "Coordinates of k are in the reciprocal axes of the conventional cell."], "caution": "The crystal's structure or ground state is in some doubt; see the notes after the results.", "values": {"electron_mass_mₑ": 3.5, "electron_masses_by_direction_mₑ": {"at 4° from a": 1.3, "at 8° from c": 16, "normal to the ac plane": 49}, "electron_density_of_states_mass_mₑ": 4.6, "effective_density_of_conduction_states_at_300_K_per_cm3": 2.4e+20, "conduction_bottom_at": "zone-boundary point k = (0.5, 0.5, 0)", "distance_to_the_next_conduction_band_eV": 0.12, "hole_mass_mₑ": 16, "hole_masses_by_direction_mₑ": {"at 5° from [10−1]": 8.0, "at 4° from b": 18, "at 31° from a": "over 50"}, "hole_density_of_states_mass_mₑ": 11, "effective_density_of_valence_states_at_300_K_per_cm3": 9.8e+20, "valence_top_at": "zone-boundary point k = (0, 0.5, 0.5)", "distance_to_the_next_valence_band_eV": 0.0}, "structure": {"cell": {"a": 5.618, "b": 9.159, "c": 10.255, "alpha": 77.99, "beta": 78.82, "gamma": 76.49}, "sites": [["C", "2i", 0.0188, 0.3728, 0.2434], ["C", "2i", 0.0889, 0.216, 0.0615], ["C", "2i", 0.0925, 0.7278, 0.8192], ["C", "2i", 0.2538, 0.9665, 0.7195], ["C", "2i", 0.2589, 0.7241, 0.2355], ["C", "2i", 0.2902, 0.0908, 0.5942], ["C", "2i", 0.2917, 0.6548, 0.3675], ["C", "2i", 0.3364, 0.6378, 0.8644], ["C", "2i", 0.3742, 0.8431, 0.1652], ["C", "2i", 0.4422, 0.1762, 0.6355], ["C", "2i", 0.445, 0.7044, 0.4331], ["C", "2i", 0.4773, 0.1052, 0.7682], ["H", "2i", 0.0188, 0.1363, 0.0205], ["H", "2i", 0.0765, 0.4634, 0.1648], ["H", "2i", 0.0519, 0.8775, 0.6299], ["H", "2i", 0.1166, 0.5747, 0.6791], ["H", "2i", 0.1168, 0.313, 0.9817], ["H", "2i", 0.1804, 0.3073, 0.2883], ["H", "2i", 0.1373, 0.6853, 0.1858], ["H", "2i", 0.2682, 0.1599, 0.0917], ["H", "2i", 0.195, 0.5642, 0.4184], ["H", "2i", 0.3002, 0.5376, 0.9382], ["H", "2i", 0.3457, 0.8946, 0.0627], ["H", "2i", 0.4216, 0.7058, 0.9102], ["H", "2i", 0.4663, 0.5975, 0.7794], ["H", "2i", 0.4733, 0.6536, 0.5358], ["O", "2i", 0.2137, 0.1033, 0.4885], ["N", "2i", 0.1356, 0.8596, 0.713], ["N", "2i", 0.3591, 0.9805, 0.8183]], "relaxed_in": "r²SCAN+rVV10", "starting_structure": "a measured one from the Crystallography Open Database"}, "ground_state": {"method": "r²SCAN+rVV10", "program": "dft", "energy_above_hull_meV_per_atom": 160, "magnetic_order": "none"}, "notes_on_the_results": {"notes": ["Holes, whose edge lies at the zone-boundary point k = (0, 0.5, 0.5): 8.04 mₑ at 5° from [10−1], 17.7 at 4° from b and 89 at 31° from a, with a harmonic mean of 15.6. Their density-of-states mass, with all bands and valleys, is 11.5 mₑ. At the edge's own wavevector, the next band lies 0.14 eV lower. Among the states within 0.1 eV of the edge, that vertical distance falls to zero.", "The remaining notes are on the crystal's structure and ground state.", "Its volume ends 9% smaller than in the measured structure from which it began. The calculation leaves out thermal and zero-point expansion.", "In our tests on crystals of molecules, so narrow a gap in r²SCAN+rVV10 was typically 25 to 40% narrower than HSE06's, which may itself be too narrow."], "on_the_method": {"known_error": "We have no test on crystals of molecules or on bands as narrow as its electrons' and holes', whose masses depend strongly on the functional, and whose real carriers often hop as small polarons."}}, "run_times": {"this_property": ["r²SCAN+rVV10 single point with band energies, 5 runs (58 atoms, 24 k-points): from 19 s (bands at 296 k-points) to 50 s (bands at 320 k-points) on 16 vCPUs, summing to 2.3 min.", "BoltzTraP2, band interpolation and Boltzmann transport (58 atoms, 4 bands, 579 irreducible k-points): 7 s on 4 vCPUs (AMD EPYC).", "Together these used 37 vCPU-minutes."]}}